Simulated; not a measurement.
{"reaction": "[SrH2]2 → 2 SrH2", "what": "Splitting the dimer of strontium dihydride, in the gas", "about": "Each species is calculated as one uncharged molecule in vacuum, in its lowest form found, whatever its form in a real solid, liquid or vapour. Molecules are chosen to fill series, and some have never been made.", "series": ["Splitting the dimer of MH2, in the gas", "Splitting the dimer of SrZ2, in the gas"], "method": {"program": "The DFT code, in Gaussian basis sets, with all electrons and scalar relativity (X2C).", "structures": "Shapes, conformers and spins were searched with the learned potential OrbMol-v2. The lowest few of each spin were then relaxed in PBE0-D3(BJ), which also gave the harmonic vibrations. That used x2c-TZVPPall on C and H, and the energies' basis on other atoms.", "energies": "Single points on those structures, each with a search for lower electronic states, in x2c-TZVPPall (quadruple zeta from K on) with added diffuse functions, and with no counterpoise correction. Open shells are unrestricted, and so is a singlet where that lowers it. Each species has the spin that is lowest in ωB97M-V, which is the main method. ωB97M(2) is a double hybrid.", "CCSD(T)": "On restricted Hartree–Fock orbitals, in x2c-TZVPPall, plus MP2's change on going to x2c-QZVPPall with added diffuse functions. Hf to Hg instead have cc-pwCVTZ-PP and cc-pwCVQZ-PP, with core potentials. The valence is correlated, with any shells just under it, and the rest is frozen. It isn't extrapolated to a complete basis.", "thermal_terms": "An ideal gas at 1 bar, of rigid rotors with PBE0-D3(BJ)'s unscaled harmonic vibrations. The entropy of modes under about 100 cm⁻¹ is damped by Grimme's formula. Only one conformer counts, so entropies and free energies of floppy molecules are rough. All the methods share these terms, and the spin–orbit shift.", "charges_and_bond_orders": "Intrinsic charges and spin populations come from the DFT code's own form of intrinsic atomic orbitals, and bond orders are Wiberg–Mayer indices in similar orbitals.", "spin_orbit_coupling": "Its shift is that of self-consistent two-component PBE0, in a triple-zeta basis with spin–orbit core potentials on heavy atoms. A light degenerate radical has its first-order lowering instead, and a free F, Cl or Br atom has its hydride's shift plus that lowering (an atom's from the DFT code's built-in PBE atom)."}, "check_against_measurements": "This reaction counts as unchecked, as the check had too few cases like it. On 20 measured enthalpies of splitting dimers (halides of Li, Na, K, Al, Ga, In, Sn and Fe, and Al2Me6), ωB97M-V is off by a mean of 5 kJ/mol (3.1%), and passes the marks that were set beforehand.", "check_of_the_search": "Of 139 random reactions that were searched again, with 2.5 times the effort and other random starts, 0 of 263 species and 2 of 32 saddles came out over 4 kJ/mol lower. The largest fall in a barrier was 41 kJ/mol (13%). The reaction enthalpies moved by a mean of 0.1 kJ/mol (0.04%). That leaves out 1 whose repeat hadn't ended.", "products_less_reactants": {"enthalpy_at_298_K_kJ_per_mol": {"ωB97M-V": 232.8, "PBE0-D3(BJ)": 237.9, "r²SCAN-D4": 243.7, "ωB97M(2)": 241.1, "CCSD(T)": 249.4}, "agreement": "The 5 values agree on its sign. They span 17 kJ/mol, or 7% of ωB97M-V's.", "its_parts_kJ_per_mol": {"ωB97M-V electronic energy": 243.8, "spin–orbit shift": 0.0, "PBE0-D3(BJ) zero-point energy": -16.3, "heating to 298 K": 5.4}, "PBE0-D3(BJ)_entropy_at_298_K_J_per_mol_K": 156, "ωB97M-V_Gibbs_energy_at_1_bar_kJ_per_mol": {"298 K": 186, "500 K": 155, "700 K": 124}, "D3(BJ)_dispersion's_part_of_PBE0's_value_kJ_per_mol": 5.0}, "ceilings_on_the_rate": {"method": "A rough ceiling, as no path was searched: the equilibrium constant, times the rate at which the two products would rejoin if every collision of hard spheres 5 Å across did so, and at most kT/h. A barrier to rejoining, a change of spin or the need to line up makes the real rate lower, perhaps by powers of ten. It's the forward rate alone, in the high-pressure limit, so a small molecule at a reactor's pressure can be far slower, and a surface far faster. The rates aren't checked against measurements, and an error of 10 kJ/mol changes one 8-fold at 300 °C. The methods share their entropies, whose error can be tenfold too, and isn't in the spread.", "200 °C": {"log10_of_the_rate_per_s": {"ωB97M-V": -8.1, "PBE0-D3(BJ)": -8.6, "r²SCAN-D4": -9.3, "ωB97M(2)": -9.0, "CCSD(T)": -9.9}, "spread_across_methods_in_powers_of_ten": 1.8, "in_ωB97M-V": {"set_by": "the products' parting", "ΔH_kJ_per_mol": 232, "log10_of_the_prefactor_of_exp(−ΔH/RT)_per_s": 17.6}}, "300 °C": {"log10_of_the_rate_per_s": {"ωB97M-V": -3.6, "PBE0-D3(BJ)": -4.1, "r²SCAN-D4": -4.6, "ωB97M(2)": -4.4, "CCSD(T)": -5.1}, "spread_across_methods_in_powers_of_ten": 1.5, "in_ωB97M-V": {"set_by": "the products' parting", "ΔH_kJ_per_mol": 231, "log10_of_the_prefactor_of_exp(−ΔH/RT)_per_s": 17.4}}, "400 °C": {"log10_of_the_rate_per_s": {"ωB97M-V": -0.5, "PBE0-D3(BJ)": -0.9, "r²SCAN-D4": -1.4, "ωB97M(2)": -1.2, "CCSD(T)": -1.8}, "spread_across_methods_in_powers_of_ten": 1.3, "in_ωB97M-V": {"set_by": "the products' parting", "ΔH_kJ_per_mol": 230, "log10_of_the_prefactor_of_exp(−ΔH/RT)_per_s": 17.3}}}, "species": [{"species": "[SrH2]2", "name": "strontium dihydride dimer", "formula": "H4Sr2", "spin": "singlet", "starts_relaxed": {"by the learned potential": 56, "by DFT, until clearly higher": 6}, "in_PBE0-D3(BJ)": {"bonds_to_the_centre": [{"ligand": "H", "count": 3, "binds": "bridging", "distances_Å": {"Sr–H": [2.219, 2.441]}, "sum_of_those_bonds'_orders": 0.44, "ligand's_intrinsic_charge_e": -0.81}, {"ligand": "H", "count": 1, "distances_Å": {"Sr–H": 2.204}, "bond_order": 0.47, "relaxed_force_constant_N_per_m": 75, "ligand's_intrinsic_charge_e": -0.76}], "angles_degrees": {"H–Sr–H": [72, 137]}, "distance_between_the_centres_Å": 3.275, "bond_order_between_the_centres": 0.06, "centre's_charge_e": {"intrinsic": 1.59, "Bader": 1.53}, "dipole_moment_D": 11.11, "highest_filled_level_eV": -4.82, "orbital_gap_eV": 3.05, "zero_point_energy_kJ_per_mol": 49.3, "entropy_at_298_K_J_per_mol_K": 311, "strongest_harmonic_infrared_bands_[cm⁻¹,km/mol]": [[202, 544], [550, 803], [844, 938], [1020, 1094], [1151, 819]], "atoms_Å": "Sr 0.000 0.000 0.000; H 0.858 1.418 -1.792; H 0.008 -0.012 2.204; Sr -0.011 0.015 -3.275; H 0.780 -1.449 -1.806; H -1.659 0.053 -1.790"}}, {"species": "SrH2", "name": "strontium dihydride", "formula": "H2Sr", "spin": "singlet", "starts_relaxed": {"by the learned potential": 8, "by DFT, until clearly higher": 3}, "in_PBE0-D3(BJ)": {"bonds_to_the_centre": [{"ligand": "H", "count": 2, "distances_Å": {"Sr–H": 2.156}, "bond_order": 0.5, "relaxed_force_constant_N_per_m": 82, "ligand's_intrinsic_charge_e": -0.75}], "angles_degrees": {"H–Sr–H": [126]}, "centre's_charge_e": {"intrinsic": 1.49, "Bader": 1.51}, "dipole_moment_D": 6.04, "highest_filled_level_eV": -5.42, "orbital_gap_eV": 3.77, "zero_point_energy_kJ_per_mol": 16.5, "entropy_at_298_K_J_per_mol_K": 233, "strongest_harmonic_infrared_bands_[cm⁻¹,km/mol]": [[338, 354], [1176, 972], [1240, 128]], "atoms_Å": "Sr 0.000 0.000 0.000; H -2.020 -0.416 0.629; H 1.196 -1.236 -1.300"}}], "notes_on_the_results": {"remarks": ["The dimer is bridged by 3 H."]}, "run_times": ["search over shapes, conformers and spins, with the learned potential OrbMol-v2, 2 runs (3 to 6 atoms): 18 to 36 s each on 4 vCPUs (AMD EPYC, Intel Xeon).", "PBE0-D3(BJ) relaxations and vibrations, in the DFT code, 2 runs (3 to 6 atoms): 49 to 248 s each on 4 vCPUs (AMD EPYC).", "single points in four functionals, with PBE0's charges and bond orders, in the DFT code, 2 runs (3 to 6 atoms): 33 to 66 s each on 4 vCPUs (AMD EPYC).", "PBE0 single points without and with spin–orbit coupling, in the DFT code, 2 runs (3 to 6 atoms): 7 to 8 s each on 4 vCPUs (AMD EPYC).", "CCSD(T) in a triple-zeta basis, and MP2 in a quadruple-zeta one, in the DFT code (6 atoms): 47 s on 8 vCPUs (AMD EPYC).", "CCSD(T) in a triple-zeta basis, and MP2 in a quadruple-zeta one, in the DFT code (3 atoms): 8 s on 4 vCPUs (AMD EPYC)."]}